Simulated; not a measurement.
{"formula": "Li2AgVSe4", "space_group": "I-4", "property": "effective masses", "method": {"name": "r²SCAN without spin–orbit coupling or phonons, as the bare bands' conductivity masses, averaged over each edge's carriers at 300 K", "program": "The DFT code and BoltzTraP2 26.3.1"}, "notes": ["A carrier's mass is the harmonic mean over directions.", "The distance to the next band is the least at one k-point, among the states within 0.1 eV of the edge.", "A density-of-states mass gives the effective density of states at 300 K, and can lie under the conductivity mass where a band isn't parabolic.", "Coordinates of k are in the reciprocal axes of the conventional cell.", "The remaining notes are on the crystal's structure and ground state.", "r²SCAN puts Cu's and Ag's filled d levels too high, so such a compound's gap is typically 0.6 to 1.1 eV too narrow, and can close."], "caution": "Some of these results are doubtful; see the notes after them.", "values": {"electron_mass_mₑ": 1.2, "electron_masses_by_direction_mₑ": {"in the ab plane": 1.1, "along c": 1.3}, "electron_density_of_states_mass_mₑ": 1.1, "effective_density_of_conduction_states_at_300_K_per_cm3": 2.8e+19, "conduction_bottom_at": "zone-boundary point k = (0, 0, 1)", "distance_to_the_next_conduction_band_eV": 0.32, "hole_mass_mₑ": 1.6, "hole_masses_by_direction_mₑ": {"in the ab plane": 1.1, "along c": 35}, "hole_density_of_states_mass_mₑ": 3.1, "effective_density_of_valence_states_at_300_K_per_cm3": 1.4e+20, "valence_top_at": "zone-boundary point k = (0.5, 0.5, 0)", "distance_to_the_next_valence_band_eV": 0.14}, "structure": {"cell": {"a": 5.871, "c": 11.321}, "sites": [["Li", "2a", 0, 0, 0], ["Li", "2c", 0, 0.5, 0.25], ["Ag", "2b", 0, 0, 0.5], ["V", "2d", 0, 0.5, 0.75], ["Se", "8g", 0.2204, 0.2672, 0.8644]], "relaxed_in": "r²SCAN", "starting_structure": "a calculated one from the Alexandria database"}, "ground_state": {"method": "r²SCAN", "program": "dft", "energy_above_hull_meV_per_atom": 43, "magnetic_order": "none"}, "notes_on_the_results": {"notes": ["The gap of these bands, 0.78 eV, is well under HSE06's with spin–orbit coupling, 1.35, so their edges may be other states than the real ones, or have other shapes."], "on_the_method": {"known_error": "These bands' gap is far from HSE06's, which our tests don't cover, and a light band's mass can then be off by a factor of two or more."}}, "run_times": {"this_property": ["r²SCAN single point with band energies (8 atoms, 128 k-points, bands at 39 k-points): 11 s on 4 vCPUs (Intel Xeon).", "r²SCAN single point with band energies, 4 runs (8 atoms, 128 k-points): from 14 s (bands at 244 k-points) to 22 s (bands at 320 k-points) on 16 vCPUs, summing to 67 s.", "BoltzTraP2, band interpolation and Boltzmann transport (8 atoms, 4 bands, 500 irreducible k-points): 6 s on 4 vCPUs (Intel Xeon).", "Together these used 19 vCPU-minutes."]}}